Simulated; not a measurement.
{"formula": "NiIrO4", "space_group": "P2/c", "property": "Mössbauer parameters", "of": {"nucleus": "193Ir"}, "method": {"name": "r²SCAN", "program": "dft", "known_error": "These runs use the DFT code's usual PAW data, as the ground state did."}, "notes": ["The hyperfine field rests on the calculated magnetic order, leaves out its orbital and dipolar parts, which can be as large, and isn't given as a value. It has hardly been tested at this nucleus, and may be several times off.", "Spin–orbit coupling is left out, which can move the gradients at and beside Ir. In our tests it moved some heavy elements' by next to nothing, and Bi's in Bi₂Se₃ by over half.", "The gradients are those of the magnetic state, whose order, uneven filling of the orbitals or slight distortion can give a site a gradient or an asymmetry that the structure's symmetry forbids.", "The gradient at Ir depends on how its open d shell is filled, which spin–orbit coupling, left out here, can change. In our tests on four salts of Fe with nearly degenerate d orbitals, the splittings were mostly 1.6 to 3 times too large.", "Where the asymmetry is near 1, the signs and Vzz's axis say little.", "The remaining notes are on the crystal's structure and ground state.", "The ground state's two gaps alone don't show whether spin–orbit coupling has inverted the bands.", "The magnetic orders were compared without spin–orbit coupling, which is strong on Ir, and can change which is lowest.", "r²SCAN+U can choose the wrong magnetic order, or give one to a crystal that really has none."], "caution": "The crystal's structure or ground state is in some doubt; see the notes after the results.", "values": {"sites": {"Ir": {"isomer_shift_mm_per_s": 0.44, "quadrupole_splitting_mm_per_s": 0.99, "Vzz_1e21_V_per_m2": 5.79, "asymmetry": 0.84, "Vzz_axis": "at 60° to its shortest bond (to O)", "contact_hyperfine_field_T": null}}}, "structure": {"cell": {"a": 4.424, "b": 5.559, "c": 5.026, "beta": 91.23}, "sites": [["Ni", "2e", 0, 0.1499, 0.25], ["Ir", "2f", 0.5, 0.6599, 0.25], ["O", "4g", 0.2407, 0.1172, 0.5914], ["O", "4g", 0.2712, 0.3916, 0.0707]], "relaxed_in": "r²SCAN+U (U = 2.4 eV on Ni)", "starting_structure": "a calculated one from the Open Quantum Materials Database"}, "ground_state": {"method": "r²SCAN+U", "program": "dft", "energy_above_hull_meV_per_atom": 39, "magnetic_order": "antiferromagnetic"}, "notes_on_the_results": {"notes": ["The parameters are for atoms at rest. Velocities are for the γ ray of 73 keV. They are calculated without the U, on the structure and in the magnetic order that r²SCAN+U gave. The splitting has the sign of eQVzz, for the ground level's tabulated quadrupole moment Q of +751 mb (Stone, IAEA, INDC(NDS)-0833, 2021).", "At Ir the calculation gives a contact hyperfine field of size 88.4 T.", "By Löwdin's projections in the DFT code, Ir's d orbitals hold 6.65 electrons, and dxy + dx²−y² − (dxz + dyz)/2 − dz² is 0.00, with z along the axis of Vzz. These counts move charge from anions to cations, so they compare only between sites with like neighbours, and to about 0.03 electron. A positive imbalance makes Vzz more positive, but uneven p orbitals, which aren't counted, often outweigh it.", "The isomer shift is against Ir metal, from the density at the nucleus by a straight line that is fitted to the measured shifts of 7 sites. So few sites make the known error itself unsure, and five of them are complex ions, which we calculated in salts of our own choice.", "The remaining notes are on the crystal's structure and ground state.", "The crystal's relaxation began in space group P-1 with 12 atoms in the primitive cell, and ended within 0.03 Å of the higher symmetry of space group P2/c.", "The crystal lies 39 meV per atom above another structure of this formula, one from OQMD in space group Cmmm.", "The electrons with a U may settle in several states, and this is the lowest that a search found in this cell.", "The crystal has moments on Ir, which has no U, and in our tests on such compounds so narrow a gap in r²SCAN+U was typically a seventh of HSE06's."]}, "run_times": {"this_property": ["r²SCAN single point with electric field gradients (24 atoms, 720 k-points, spin-polarised): 2.6 min on 16 vCPUs (Intel Xeon).", "r²SCAN single point with electric field gradients on a coarser k-mesh as a check (24 atoms, 336 k-points, spin-polarised): 75 s on 16 vCPUs (Intel Xeon).", "r²SCAN single point (24 atoms, 36 k-points, spin-polarised): 84 s on 4 vCPUs (AMD EPYC).", "r²SCAN single point, 2 runs (24 atoms, 336 k-points, spin-polarised): 95 s to 1.8 min each on 16 vCPUs (AMD EPYC).", "Together these used 2.0 vCPU-hours."]}}